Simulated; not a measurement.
{"formula": "CaC2O2N2", "space_group": "R3c", "property": "lattice thermal conductivity", "of": {"temperature_K": 600}, "method": {"name": "the phonons' Boltzmann equation with three-phonon, four-phonon and isotope scattering, and wave-like tunnelling between branches, on forces from r²SCAN", "program": "The DFT code, phono3py 4.13 and FourPhonon 1.3, with our own scripts for the force constants", "known_error": "In our tests near 300 K, some in PBEsol, crystals that were too anharmonic for this method or had imaginary modes came out at 0.3 to 4 times the measured value."}, "notes": ["The crystal is taken as perfectly ordered, and any mixing of its elements on one kind of site, as in a solid solution, would usually lower the conductivity, and greatly if their masses differ widely.", "An element's sites are numbered in the order in which the structure lists them.", "Wavevectors q are in the reciprocal axes of the conventional cell.", "The remaining notes are on the crystal's structure and ground state.", "The gap in r²SCAN is typically 20 to 30% too narrow, by our tests."], "caution": "Some of these results are doubtful; see the notes after them.", "values": {"conductivity_W_per_m_K": null}, "structure": {"cell": {"a": 11.503, "c": 12.074}, "sites": [["Ca", "18b", 0.0063, 0.3585, 0], ["C", "18b", 0.122, 0.0158, 0.1428], ["C", "18b", 0.1307, 0.0441, 0.883], ["O", "18b", 0.1261, 0.4242, 0.8152], ["O", "18b", 0.1663, 0.4086, 0.5448], ["N", "18b", 0.0165, 0.1263, 0.6417], ["N", "18b", 0.0461, 0.1353, 0.3842]], "relaxed_in": "r²SCAN", "starting_structure": "a calculated one from the Materials Project"}, "ground_state": {"method": "r²SCAN", "program": "dft", "energy_above_hull_meV_per_atom": 6, "magnetic_order": "none"}, "notes_on_the_results": {"notes": ["The conductivity isn't settled, since at 600 K the calculated widths of its phonons are on average 14.6% of their frequencies, and we trust this perturbation theory only up to 8%. Without four-phonon scattering, whose calculated rates are unsure once they are so high, the mean width would be 8.6%. The fitted force constants give no imaginary phonon.", "The solution itself came to 0.92 W/(m K), as a mean over directions. That and the figures below may be far off, and count as no values. In our tests, crystals that were too anharmonic mostly came out at 0.4 to 0.9 times their measured conductivities, but CuI at 4 times. The force constants were fitted to the forces in 48 randomly displaced supercells, with Born charges found by perturbation theory with r²SCAN.", "By direction, the solution came to 1.05 W/(m K) in the plane of a and b, and 0.66 along c.", "The heat capacity is 2.94 MJ/(m³ K). In displacements as large as classical thermal motion's, the cubic forces are 16% of the harmonic ones. The strongest bonds set that figure, which says little of a loosely held atom. Over all the modes, most of which carry little heat, the phonons' widths are on average 14.6% of their frequencies, and would be 8.6% without four-phonon scattering. Four-phonon collisions make 38% of the scattering of those that carry the heat.", "Half of the heat is carried by phonons below 137 cm⁻¹, and nine tenths below 1518, in a spectrum that reaches 1606 and whose widest gap runs from 1265 to 1413. Half is carried by free paths of over 0.37 nm, in modes that hold 5.4% of the heat capacity. Half is carried by phonons that are faster than 1.6 km/s, and half by those that live longer than 0.22 ps. These medians follow whichever modes still carry the heat, so more scattering can raise them.", "By frequency, in steps of 200 cm⁻¹ from zero, the shares of the heat are 59, 13, 0, 4, 9, 0, 0 and 14%. By branch, counted from the lowest at each wavevector, the first 6 carry 9, 10, 7, 4, 4 and 2%, and the other 120 together 64%.", "These are the 8 modes with the largest shares of the heat on this mesh of 225 wavevectors, each with its number of equivalent wavevectors, its frequency, speed and lifetime, and their joint share: branch 3 at q = (0, 0, 1/3), ×2, 50 cm⁻¹, 5.2 km/s, 0.65 ps, 2.8%; branch 124 at q = (1/5, 1/5, 1/3), ×12, 1566 cm⁻¹, 5.6 km/s, 0.32 ps, 1.6%; branch 2 at q = (1/5, 0, 1/3), ×6, 38 cm⁻¹, 4.1 km/s, 0.26 ps, 1.5%; branch 4 at q = (0, 1/5, 2/3), ×6, 61 cm⁻¹, 3.8 km/s, 0.37 ps, 1.2%; branch 2 at q = (1/5, 0, 0), ×6, 15 cm⁻¹, 2.9 km/s, 0.44 ps, 1.1%; branch 1 at q = (1/5, 0, 0), ×6, 12 cm⁻¹, 1.8 km/s, 1.1 ps, 1.0%; branch 2 at q = (0, 1/5, 1/3), ×6, 39 cm⁻¹, 2.5 km/s, 0.45 ps, 0.9%; branch 2 at q = (0, 0, 1/3), ×2, 17 cm⁻¹, 2.0 km/s, 0.44 ps, 0.9%. The modes nearest Γ also stand for the longer waves that the mesh misses, so their shares, and those of the lowest frequencies, depend on the mesh. The four-phonon rates are sampled at random, so the lifetime and share of a mode that is scattered mostly that way can be far off.", "It would be 14% higher without four-phonon scattering, 1% higher with one isotope of each element, and the same by relaxation times. Tunnelling between modes gives 87% of it, or 0.80 W/(m K), which is left out of the shares of the heat above. In grains of 100 nm, whose walls scatter every phonon, it is 0.92 W/(m K), or 100% as much. Of the heat in those grains, tunnelling aside, half is carried below 137 cm⁻¹ and nine tenths below 1518, and the lowest three branches carry 25%. With the bulk crystal's tunnelling, the conductivity within such a grain is 1.05 W/(m K) along a, 1.05 along b and 0.66 along c. Tunnelling isn't calculated again for the mean values without four-phonon scattering, with one isotope of each element and in grains, but is held at 0.80 W/(m K).", "By the fitted force constants, the lowest optical mode at Γ is 52 cm⁻¹, with 45% of its kinetic energy on O (38% on O2), 34% on Ca, 11% on N and 11% on C; and the lowest mode of the waves that double the cell, at q = (0, 1/2, 1), is 35 cm⁻¹, moving the atoms mostly along c, with 45% of its kinetic energy on O (28% on O2 and 16% on O1), 24% on Ca, 18% on N and 13% on C. Under 40 cm⁻¹ the fit can be off by tens of cm⁻¹, and can hide a weak instability.", "At 600 K its phonons are strongly damped. Heat then also shifts their frequencies, which is left out, and can change the value by a third or more.", "A separate calculation of its harmonic spectrum, by frozen waves, found no imaginary mode at its own wavevectors."]}, "run_times": {"this_property": ["Drawing of randomly displaced supercells: 5 s on 4 vCPUs (AMD EPYC).", "r²SCAN single point, 52 runs: from 12 s (126 atoms, 4 k-points) to 50 s (210 atoms, 4 k-points) on 16 vCPUs (AMD EPYC), summing to 19 min.", "r²SCAN DFPT permittivity and Born charges with their ground state (42 atoms, 3×3×3 k-mesh, further k-points of its own for the field's response): 27 s on 16 vCPUs (AMD EPYC).", "phono3py and FourPhonon, phonon Boltzmann transport with three-phonon scattering and randomly sampled four-phonon processes, after a fit of force constants to given forces (42 atoms, 225 three-phonon q-points): 12 min on 16 vCPUs (AMD EPYC).", "Together these used 8.5 vCPU-hours."]}}